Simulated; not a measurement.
{"formula": "Ca5Te4S", "space_group": "Immm", "property": "effective masses", "method": {"name": "r²SCAN+rVV10 without spin–orbit coupling or phonons, as the bare bands' conductivity masses, averaged over each edge's carriers at 300 K", "program": "The DFT code and BoltzTraP2 26.3.1", "known_error": "In our tests against HSE06 with spin–orbit coupling, r²SCAN's mean masses were 8% off for the electrons of 12 semiconductors and 13% off for the holes of nine, which were mostly too light."}, "notes": ["A carrier's mass is the harmonic mean over directions.", "The distance to the next band is the least at one k-point, among the states within 0.1 eV of the edge.", "Spin–orbit coupling on its heavy atoms can change the masses markedly.", "Coordinates of k are in the reciprocal axes of the conventional cell.", "The remaining notes are on the crystal's structure and ground state.", "The gap in r²SCAN+rVV10 is typically 20 to 30% too narrow, by our tests.", "With spin–orbit coupling a gap in r²SCAN+rVV10 is usually too narrow, so it needn't be nearer the real one than the gap without."], "values": {"electron_mass_mₑ": 0.42, "electron_masses_by_direction_mₑ": {"along b": 0.33, "along a": 0.42, "along c": 0.58}, "electron_density_of_states_mass_mₑ": 0.96, "effective_density_of_conduction_states_at_300_K_per_cm3": 2.4e+19, "conduction_bottom_at": "zone-boundary point k = (0.5, 0, 0.5)", "distance_to_the_next_conduction_band_eV": 0.11, "hole_mass_mₑ": 0.45, "hole_masses_by_direction_mₑ": {"along a": 0.23, "along c": 0.83, "along b": 0.87}, "hole_density_of_states_mass_mₑ": 0.51, "effective_density_of_valence_states_at_300_K_per_cm3": 9.1e+18, "valence_top_at": "Γ", "distance_to_the_next_valence_band_eV": 0.13}, "structure": {"cell": {"a": 4.369, "b": 6.245, "c": 22.054}, "sites": [["Ca", "2a", 0, 0, 0], ["Ca", "4i", 0, 0, 0.2027], ["Ca", "4i", 0, 0, 0.4117], ["Te", "4j", 0.5, 0, 0.0993], ["Te", "4j", 0.5, 0, 0.3052], ["S", "2d", 0.5, 0, 0.5]], "relaxed_in": "r²SCAN+rVV10", "starting_structure": "a calculated one from the Alexandria database"}, "ground_state": {"method": "r²SCAN+rVV10", "program": "dft", "energy_above_hull_meV_per_atom": 41, "magnetic_order": "none"}, "run_times": {"this_property": ["r²SCAN+rVV10 single point with band energies, 6 runs (10 atoms, 36 k-points): from 10 s (bands at 80 k-points) to 20 s (bands at 320 k-points) on 16 vCPUs, summing to 84 s.", "BoltzTraP2, band interpolation and Boltzmann transport (10 atoms, 5 bands, 496 irreducible k-points): 22 s on 4 vCPUs (AMD EPYC).", "Together these used 24 vCPU-minutes."]}}